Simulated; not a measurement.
{"formula": "Ba4TiAs4", "space_group": "P-43n", "property": "surface energy and band edges", "of": {"face": "(1 1 0)", "terminations": ["As, with Ba at 0.12 Å, Ba at 1.52 Å, BaAs at 1.87 Å, TiAs at 1.98 Å, Ba at 2.16 Å, As (out of BaAs) at 2.32 Å and BaAs at 3.96 Å beneath it as cut", "Ba (out of BaAs), with As at 0.65 Å and Ba2TiAs2 at 2.71 Å beneath it as cut"]}, "method": {"name": "r²SCAN+rVV10 on a slab", "program": "dft"}, "notes": ["The cut isn't flat, but goes round some atoms.", "The cut breaks 14.1 Ba–As (3.31 to 3.54 Å) bonds per nm², for the two new faces together.", "The slab's two sides differ, so its energy and stress are their means, and any pair of numbers is in the order of the terminations.", "The slab is bare and stoichiometric. A learned potential (PET-OMat) chose its cut and starting positions, from which r²SCAN+rVV10 relaxed it, with its middle held.", "The remaining notes are on the crystal's structure and ground state.", "The gap in r²SCAN+rVV10 is typically 20 to 30% too narrow, by our tests."], "caution": "Some of these results are doubtful; see the notes after them.", "values": {"mean_surface_energy_J_per_m2": null, "ionisation_energy_eV": null, "electron_affinity_eV": null}, "structure": {"cell": {"a": 13.456}, "sites": [["Ba", "8e", 0.1485, 0.1485, 0.1485], ["Ba", "24i", 0.0924, 0.3515, 0.8635], ["Ti", "2a", 0, 0, 0], ["Ti", "6c", 0.25, 0.5, 0], ["As", "8e", 0.394, 0.394, 0.394], ["As", "24i", 0.105, 0.3513, 0.612]], "relaxed_in": "r²SCAN+rVV10", "starting_structure": "a measured one from the Crystallography Open Database", "slab": {"atoms": 216, "thickness_A": 28.5, "surface_cell": {"a": 13.46, "b": 19.03, "gamma": 90.0}}}, "ground_state": {"method": "r²SCAN+rVV10", "program": "dft", "energy_above_hull_meV_per_atom": 0, "magnetic_order": "none"}, "notes_on_the_results": {"notes": ["More than 3.5 Å below the face, neighbouring atoms move 0.5 Å against each other as the slab relaxes, so it may no longer be a piece of this crystal. So its figures are unreliable, and none is given as a value."], "on_the_method": {"known_error": "None applies, since it gives no value."}}, "run_times": {"this_property": ["The learned potential PET-OMat, first guess at the structure, which DFT may not use (72 atoms): 10 s on 4 vCPUs (AMD EPYC).", "The learned potential PET-OMat, screening and relaxations of candidate slabs, 6 runs: from 8 s (at most 128 atoms) to 5.0 min (at most 200 atoms, 4 faces) on 16 vCPUs (AMD EPYC), summing to 13 min.", "r²SCAN+rVV10 single point, 19 runs: from 27 s (72 atoms, 3×3×3 k-mesh) to 12 min (144 atoms, 25 k-points, cell with vacuum) on 16 vCPUs, summing to 57 min.", "r²SCAN+rVV10 single point, 10 runs (cell with vacuum): from 3.9 min (216 atoms, 3 k-points) to 30 min (216 atoms, 10 k-points) on 32 vCPUs, summing to 2.4 h.", "r²SCAN+rVV10 relaxation in a fixed cell, 5 runs (cell with vacuum): from 61 s (72 atoms, 4 k-points, 5 steps) to 11 min (144 atoms, 2 k-points, 5 steps) on 16 vCPUs, summing to 33 min.", "r²SCAN+rVV10 relaxation in a fixed cell, 4 runs (cell with vacuum): from 7.7 min (216 atoms, 2 k-points, 6 steps) to 36 min (216 atoms, 6 k-points, 6 steps) on 32 vCPUs (Intel Xeon), summing to 65 min.", "r²SCAN+rVV10 single point with band energies, 2 runs: 22 s (72 atoms, 4 k-points, bands at 1 k-point) and 10 min (144 atoms, 9 k-points, bands at 14 k-points, cell with vacuum) on 16 vCPUs (AMD EPYC).", "r²SCAN+rVV10 single point with band energies, 3 runs (216 atoms, cell with vacuum): from 25 min (3 k-points, bands at 10 k-points) to 54 min (10 k-points, bands at 10 k-points) on 32 vCPUs (Intel Xeon), summing to 1.8 h.", "HSE06 single point (72 atoms, 4 k-points): 41 s on 32 vCPUs (AMD EPYC).", "HSE06 single point (72 atoms, 4 k-points, cell with vacuum): 5.9 min on 16 vCPUs (AMD EPYC).", "HSE06 single point, out of memory (144 atoms, 2 k-points, cell with vacuum): 11 s on 16 vCPUs (AMD EPYC).", "Together these used 199 vCPU-hours.", "These runs were for 6 cuts of its faces together."]}}